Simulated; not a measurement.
{"formula": "CoRu", "space_group": "Pmma", "property": "pair of antisites", "of": {"defect": "Co and Ru on each other's sites", "charge": 0}, "method": {"name": "r²SCAN supercell, relaxed in a fixed cell", "program": "dft", "known_error": "It wasn't checked against measurement; in seven tests a larger cell changed it by up to 0.34 eV, and may change it by more where the two atoms aren't neighbours or leave their sites."}, "notes": ["Two nearby atoms of unlike elements, from among Co and Ru, were exchanged in an antiferromagnetic supercell of 64 atoms that repeats every 9.8 Å, and all atoms were relaxed in the fixed cell.", "The remaining notes are on the crystal's structure and ground state.", "r²SCAN puts the magnetic metals Cr, Fe and Co too low in energy beside many of their compounds, so one that has been made can seem unstable, most of all where that element is among its competing phases.", "r²SCAN can give a metal moments that are too large, or that the real one lacks, and can choose the wrong order."], "caution": "Some of these results are doubtful; see the notes after them.", "values": {"energy_to_exchange_two_nearby_atoms_eV": -0.1}, "structure": {"cell": {"a": 4.134, "b": 2.654, "c": 4.422}, "sites": [["Co", "2e", 0.25, 0, 0.1644], ["Ru", "2f", 0.25, 0.5, 0.6747]], "relaxed_in": "r²SCAN", "starting_structure": "an ordered model of a disordered alloy, made by putting other elements into a structure from the Materials Project or the Crystallography Open Database and relaxing it with the learned potential PET-OMat"}, "ground_state": {"method": "r²SCAN", "program": "dft", "energy_above_hull_meV_per_atom": 183, "magnetic_order": "antiferromagnetic"}, "notes_on_the_results": {"notes": ["The cheapest pair is Co–Ru (2.62 Å), whose exchange takes −0.10 eV. Since that is below zero, the crystal is lower with some atoms exchanged than in this order.", "The mean distance to the atoms that were nearest to each site goes from 2.58 to 2.60 Å with Ru on Co's site (5 Co and 7 Ru) and from 2.58 to 2.57 Å with Co on Ru's site (5 Ru and 7 Co, which end at 2.46 to 2.67 Å).", "The exchanged atoms' moments: Ru +0.2 μB, against +0.3 on its own site; Co +2.0 μB, against −1.7 on its own site. Each is counted in a sphere whose size follows the atom's shortest bond, so part of a change can come from that. It has a net moment of 4.99 μB.", "A learned potential (PET-OMat) gave DFT its first guesses, and found no other low minimum by pushing the atoms around this pair, leaving aside any in which it goes back. Also relaxed: Co–Ru (2.54 Å), 0.13 eV higher; Co–Ru (2.56 Å), 0.13 eV higher."]}, "run_times": {"this_property": ["The learned potential PET-OMat, relaxations of a supercell with an antisite pair (64 atoms, 3 defect positions): 20 s on 16 vCPUs (AMD EPYC).", "r²SCAN relaxation in a fixed cell, 5 runs (64 atoms, 3×3×3 k-mesh, spin-polarised, 4 steps): 3.1 to 5.9 min each on 16 vCPUs, summing to 21 min.", "r²SCAN single point, 10 runs (spin-polarised): from 17 s (8 atoms, 1,728 k-points) to 4.5 min (64 atoms, 3×3×3 k-mesh) on 16 vCPUs (AMD EPYC), summing to 29 min.", "r²SCAN single point (8 atoms, 216 k-points, spin-polarised): 18 s on 4 vCPUs (AMD EPYC).", "r²SCAN single point, 3 runs (64 atoms, 6×6×6 k-mesh, spin-polarised): 7.5 to 24 min each on 32 vCPUs, summing to 41 min.", "Together these used 35 vCPU-hours.", "Its runs, timed or not, include those on the perfect crystal."]}}